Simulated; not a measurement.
{"material": "amorphous SiO₂/largely crystalline HfO₂ with an oxide layer of 75% Sn and 25% Tm", "family": "dipole layers between amorphous silica and largely crystalline hafnia", "design": {"dopant": "Sn", "codopant": "Tm", "share": 25}, "added_cations_1e14_per_cm2": {"Sn": 5.44, "Tm": 1.81}, "method": "Learned potentials made this structure. NEP89 quenched the two films, and PET-MAD relaxed them, and then, with every mass set to 25 u, melted the middle of the stack at 5000 K, held it at 3200 K for 4.5 ps, cooled it to 1400 K in 9 ps and then to 100 K, and relaxed it. r²SCAN in our DFT code at 500 eV (PAW, Γ point, dipole correction) then relaxed it for up to 12 steps, towards 0.12 eV/Å. Atoms tagged 0 stayed where the potentials put them, and those tagged 2 moved as one body. The undoped stacks' and crystalline oxides' values were calculated beforehand in our DFT code, with the same PAW files. A threshold shift is the vacuum step of a blank, which is the same stack with a layer of HfO₂, less this stack's. The learned potential is poor for open 4f shells, so it melted Lu in place of Tm, and only the DFT relaxation tells the two apart. There Tm is trivalent, with its 4f electrons held in the core, so their levels are left out of the gap.", "check_against_measurements": "This method missed its check: for six elements, differences between mean shifts were 0.32 V off, where 0.25 was allowed and predicting no change gives 0.44. That supports a large change's direction, and not its size. The other quantities are unchecked. No measured shift was compared for Sn. No measured shift was compared for Tm.", "limits": "There is no silicon channel, gate metal or fixed charge, and the layer was put at the interface by hand. The potentials have no explicit long-range electrostatics. PET-MAD's energies favour large dipoles more than r²SCAN's do, so it probably exaggerates differences between layers. The slab's free faces can set its gap. The melt's height is fixed by an assumed volume for each oxide, which the added thickness mostly repeats.", "note": "This is one small glass. Its step scatters from glass to glass by 0.6 to 1.2 V, depending on the layer, so only the mean of many is a prediction. A state's shares are as our DFT code divides it among the atoms, and another division would give other shares.", "caution": "Some of these results are doubtful; see the notes after them.", "zero_of_the_shifts": "The blank only adds HfO₂ to HfO₂, which should shift nothing, yet its vacuum step lies 0.26 ± 0.05 V from that of the stack with no layer, for an unknown cause. So the zero of these shifts is unsure by about that much, and those from the blank were mostly more negative than the measured ones. This layer's mean shift is negative from the blank and positive from the stack with no layer, so the calculation doesn't show which way it moves a threshold.", "threshold_shift_of_all_cells_V": {"mean": -0.07, "standard_error": 0.075, "cells": 117, "mean_from_the_stack_with_no_layer": 0.19}, "r2SCAN": {"vacuum_step_hafnia_less_silica_eV": -1.169, "slab_gap_eV": 2.592, "highest_filled_state_shares": {"O": 0.96, "Si": 0.0, "Hf": 0.04, "Sn": 0.0, "Tm": 0.0}, "lowest_empty_state_shares": {"O": 0.58, "Si": 0.02, "Hf": 0.07, "Sn": 0.33, "Tm": 0.01}, "threshold_shift_V": -0.121, "largest_force_left_eV_per_angstrom": 0.079, "dopants": {"Sn": {"effective_coordination_number": 5.03, "oxygen_bond_angstrom": 2.04, "share_of_its_oxygens_on_Si": 0.11, "share_of_its_oxygens_on_Hf": 0.89}, "Tm": {"effective_coordination_number": 4.92, "oxygen_bond_angstrom": 2.196, "share_of_its_oxygens_on_Si": 0.27, "share_of_its_oxygens_on_Hf": 0.82}}, "Si_O_Si_bridges": 43, "oxygens_on_one_Si": 10, "O_O_bonds": 0}, "structure_from_the_learned_potentials": {"cell_angstrom": [10.5, 10.5, 30.0], "elements": "O Si O Si O O O Si Si Si Si O O O O O O O Si O O O O O O O O Si Si O O O Si Si Si Si O O O O O Si O Si Si O O Si O O O Si Si Si O O Si O O O O O O O O O O Si Si O O Si O O O Hf Hf O O O O Hf Hf O O Hf O O O Hf Hf O Hf O O O O O O Hf Hf Hf O Hf Hf O O O O O O O O O Hf Hf Hf O O O O Hf Hf O O O Hf O O Hf O Hf Hf O Hf O O O O Hf O O O O O O O O O Sn Sn O Sn O O O O O O Sn Tm Sn Tm O Sn O O", "tags": "00011100100010000111001100100010110000110000111000011111110011111011111012211122112222122111112111222211121111111112222122222211112121212212222211111111111111111111111", "positions_angstrom": [[5.39, 8.342, 6.098], [2.246, 3.444, 6.182], [2.34, 6.485, 8.166], [10.138, 4.847, 15.373], [9.13, 5.223, 10.956], [3.302, 8.623, 12.759], [1.194, 2.421, 5.464], [0.856, 8.887, 6.681], [7.824, 4.501, 10.327], [4.861, 2.137, 6.797], [2.404, 6.354, 6.537], [0.125, 1.775, 7.79], [9.454, 9.422, 10.841], [1.341, 10.381, 6.243], [5.27, 7.155, 8.414], [6.27, 3.005, 6.809], [5.158, 4.375, 8.657], [3.254, 3.703, 10.352], [1.227, 1.44, 11.522], [4.492, 6.495, 11.896], [3.773, 2.955, 5.89], [7.704, 4.504, 8.692], [8.557, 9.768, 13.398], [6.155, 4.85, 13.341], [3.962, 6.274, 6.168], [1.108, 8.76, 8.278], [2.542, 7.815, 10.411], [6.443, 4.4, 7.661], [5.823, 9.786, 6.712], [7.312, 9.922, 6.123], [7.352, 0.44, 10.403], [1.628, 7.661, 5.942], [6.003, 5.98, 12.21], [6.799, 1.774, 11.131], [0.986, 2.712, 8.77], [5.941, 8.342, 9.269], [6.418, 5.698, 6.669], [5.719, 9.681, 8.341], [2.288, 0.255, 11.768], [10.273, 0.982, 12.125], [4.353, 1.982, 8.348], [0.433, 1.247, 6.286], [5.031, 0.62, 6.238], [8.786, 10.09, 6.676], [9.824, 9.921, 12.344], [5.047, 8.615, 10.601], [9.134, 7.994, 15.65], [1.553, 7.498, 9.18], [9.752, 8.802, 6.413], [9.444, 0.815, 5.824], [1.853, 4.984, 5.847], [2.502, 4.062, 11.76], [0.124, 5.24, 10.355], [3.832, 7.89, 11.397], [2.765, 2.326, 16.231], [1.604, 2.789, 12.309], [2.166, 9.743, 13.027], [5.415, 2.373, 10.588], [0.121, 3.906, 9.417], [8.699, 10.322, 8.291], [7.511, 8.342, 9.61], [6.562, 5.376, 10.826], [6.936, 7.265, 12.652], [0.24, 6.687, 9.643], [1.373, 1.697, 9.947], [2.088, 3.343, 7.781], [1.366, 5.176, 11.393], [8.286, 9.784, 9.761], [4.508, 3.132, 9.494], [7.856, 2.987, 10.921], [2.393, 0.148, 14.346], [5.295, 6.881, 6.812], [5.04, 4.041, 15.867], [7.812, 0.527, 24.531], [7.483, 9.277, 22.718], [9.284, 5.728, 20.623], [1.282, 6.963, 16.514], [7.503, 0.474, 20.87], [10.252, 0.532, 24.48], [4.955, 9.283, 22.522], [8.766, 2.279, 18.637], [7.131, 0.613, 14.355], [1.121, 4.027, 23.007], [2.561, 4.026, 24.533], [5.002, 7.532, 24.48], [8.957, 5.777, 24.107], [7.974, 0.35, 16.471], [7.811, 4.027, 24.536], [2.234, 2.277, 22.719], [7.23, 3.738, 19.053], [2.062, 0.215, 16.27], [1.084, 7.562, 20.904], [4.853, 6.119, 16.711], [7.987, 5.656, 19.123], [2.562, 0.526, 24.533], [8.727, 3.677, 20.649], [5.507, 5.443, 18.405], [7.504, 8.569, 17.848], [7.484, 2.278, 22.72], [3.706, 5.776, 24.108], [3.707, 9.276, 24.107], [6.371, 4.028, 23.008], [3.384, 4.374, 13.034], [5.131, 5.828, 20.412], [3.6, 8.805, 18.763], [2.234, 9.277, 22.718], [7.907, 2.42, 14.88], [9.18, 10.174, 19.134], [6.215, 4.191, 20.804], [0.443, 5.13, 19.837], [1.693, 8.788, 16.041], [3.426, 4.78, 20.242], [3.037, 5.86, 15.976], [10.33, 7.927, 17.922], [9.14, 1.608, 20.588], [1.12, 0.527, 23.008], [8.957, 2.278, 24.108], [10.252, 4.032, 24.477], [10.206, 2.284, 22.523], [6.393, 7.486, 20.859], [7.812, 7.527, 24.532], [1.121, 7.527, 23.005], [8.957, 9.277, 24.107], [2.561, 7.526, 24.531], [10.205, 9.286, 22.521], [10.205, 5.786, 22.522], [7.34, 9.084, 20.012], [5.817, 2.418, 18.384], [3.879, 0.1, 17.298], [6.979, 4.254, 15.007], [2.234, 5.776, 22.718], [5.897, 9.774, 16.98], [6.371, 7.527, 23.007], [5.533, 9.631, 19.057], [6.37, 0.526, 23.006], [3.779, 7.483, 20.228], [7.484, 5.776, 22.721], [10.252, 7.532, 24.478], [9.013, 7.851, 20.406], [3.706, 2.276, 24.109], [4.956, 2.283, 22.524], [5.001, 4.031, 24.48], [5.002, 0.529, 24.479], [4.955, 5.786, 22.523], [1.859, 9.67, 18.962], [0.623, 9.14, 12.962], [7.809, 4.047, 16.968], [10.234, 5.562, 16.858], [4.704, 8.112, 17.044], [9.337, 9.499, 17.174], [2.124, 6.158, 19.949], [2.459, 6.997, 18.147], [9.053, 2.194, 16.652], [0.06, 0.62, 16.664], [5.615, 1.0, 15.682], [6.453, 9.217, 15.014], [6.552, 1.362, 12.674], [0.378, 0.563, 20.875], [10.436, 3.264, 15.614], [7.688, 7.804, 14.333], [2.592, 4.11, 14.877], [4.62, 2.254, 16.894], [8.366, 6.492, 17.268], [0.936, 5.528, 14.708], [0.2, 9.163, 20.073], [6.642, 6.37, 15.717], [8.746, 5.272, 14.666]]}, "structure_after_r2SCAN": {"cell_angstrom": [10.5, 10.5, 30.0], "elements": "O Si O Si O O O Si Si Si Si O O O O O O O Si O O O O O O O O Si Si O O O Si Si Si Si O O O O O Si O Si Si O O Si O O O Si Si Si O O Si O O O O O O O O O O Si Si O O Si O O O Hf Hf O O O O Hf Hf O O Hf O O O Hf Hf O Hf O O O O O O Hf Hf Hf O Hf Hf O O O O O O O O O Hf Hf Hf O O O O Hf Hf O O O Hf O O Hf O Hf Hf O Hf O O O O Hf O O O O O O O O O Sn Sn O Sn O O O O O O Sn Tm Sn Tm O Sn O O", "tags": "00011100100010000111001100100010110000110000111000011111110011111011111012211122112222122111112111222211121111111112222122222211112121212212222211111111111111111111111", "positions_angstrom": [[5.39, 8.342, 6.098], [2.246, 3.444, 6.182], [2.34, 6.485, 8.166], [10.354, 4.765, 15.284], [9.144, 5.22, 10.959], [3.372, 8.626, 12.753], [1.194, 2.421, 5.464], [0.856, 8.887, 6.681], [7.848, 4.483, 10.323], [4.861, 2.137, 6.797], [2.404, 6.354, 6.537], [0.125, 1.775, 7.79], [9.521, 9.39, 10.787], [1.341, 10.381, 6.243], [5.27, 7.155, 8.414], [6.27, 3.005, 6.809], [5.158, 4.375, 8.657], [3.266, 3.662, 10.34], [1.264, 1.433, 11.515], [4.535, 6.479, 11.921], [3.773, 2.955, 5.89], [7.704, 4.504, 8.692], [8.644, 9.694, 13.338], [6.239, 4.8, 13.344], [3.962, 6.274, 6.168], [1.108, 8.76, 8.278], [2.562, 7.795, 10.413], [6.443, 4.4, 7.661], [5.823, 9.786, 6.712], [7.312, 9.922, 6.123], [7.392, 0.412, 10.431], [1.628, 7.661, 5.942], [6.043, 5.937, 12.221], [6.847, 1.764, 11.13], [0.986, 2.712, 8.77], [5.941, 8.342, 9.269], [6.418, 5.698, 6.669], [5.719, 9.681, 8.341], [2.353, 0.275, 11.764], [10.321, 0.942, 12.112], [4.353, 1.982, 8.348], [0.433, 1.247, 6.286], [5.031, 0.62, 6.238], [8.786, 10.09, 6.676], [9.905, 9.871, 12.291], [5.069, 8.598, 10.61], [9.299, 7.928, 15.552], [1.553, 7.498, 9.18], [9.752, 8.802, 6.413], [9.444, 0.815, 5.824], [1.853, 4.984, 5.847], [2.529, 4.038, 11.747], [0.141, 5.234, 10.363], [3.859, 7.861, 11.398], [2.974, 2.219, 16.268], [1.613, 2.785, 12.309], [2.24, 9.749, 13.014], [5.47, 2.365, 10.566], [0.121, 3.906, 9.417], [8.699, 10.322, 8.291], [7.515, 8.335, 9.599], [6.569, 5.326, 10.83], [6.994, 7.213, 12.647], [0.248, 6.682, 9.652], [1.385, 1.695, 9.941], [2.088, 3.343, 7.781], [1.396, 5.159, 11.385], [8.311, 9.763, 9.757], [4.535, 3.119, 9.494], [7.916, 2.965, 10.903], [2.464, 0.145, 14.34], [5.295, 6.881, 6.812], [5.265, 3.921, 15.848], [8.112, 0.416, 24.473], [7.783, 9.166, 22.66], [9.528, 5.61, 20.59], [1.524, 6.872, 16.442], [7.773, 0.372, 20.817], [10.552, 0.421, 24.422], [5.255, 9.172, 22.464], [9.042, 2.186, 18.562], [7.268, 0.548, 14.302], [1.421, 3.916, 22.949], [2.861, 3.915, 24.475], [5.302, 7.42, 24.422], [9.257, 5.666, 24.049], [8.168, 0.269, 16.415], [8.111, 3.916, 24.477], [2.534, 2.166, 22.661], [7.496, 3.627, 18.997], [2.259, 0.12, 16.288], [1.378, 7.48, 20.85], [5.07, 6.009, 16.674], [8.275, 5.524, 19.056], [2.862, 0.415, 24.475], [9.002, 3.551, 20.595], [5.79, 5.343, 18.343], [7.735, 8.478, 17.799], [7.784, 2.167, 22.662], [4.006, 5.665, 24.05], [4.007, 9.164, 24.049], [6.671, 3.917, 22.95], [3.481, 4.299, 12.98], [5.401, 5.72, 20.357], [3.838, 8.7, 18.714], [2.534, 9.166, 22.66], [8.142, 2.314, 14.797], [9.42, 10.067, 19.078], [6.502, 4.094, 20.739], [0.69, 5.051, 19.788], [2.004, 8.687, 15.994], [3.686, 4.678, 20.171], [3.251, 5.726, 15.947], [10.545, 7.834, 17.794], [9.421, 1.498, 20.523], [1.42, 0.416, 22.949], [9.257, 2.166, 24.05], [10.552, 3.921, 24.419], [10.506, 2.173, 22.465], [6.685, 7.357, 20.798], [8.112, 7.416, 24.474], [1.421, 7.416, 22.947], [9.257, 9.166, 24.049], [2.861, 7.414, 24.473], [10.505, 9.175, 22.463], [10.505, 5.675, 22.464], [7.584, 8.982, 19.968], [6.078, 2.286, 18.343], [4.117, -0.005, 17.282], [7.183, 4.147, 14.933], [2.534, 5.665, 22.66], [6.117, 9.694, 16.957], [6.671, 7.416, 22.949], [5.78, 9.518, 19.03], [6.67, 0.415, 22.948], [4.052, 7.37, 20.158], [7.784, 5.665, 22.663], [10.552, 7.421, 24.42], [9.293, 7.737, 20.32], [4.006, 2.165, 24.051], [5.256, 2.172, 22.466], [5.301, 3.92, 24.422], [5.302, 0.418, 24.421], [5.255, 5.675, 22.465], [2.072, 9.566, 18.85], [0.713, 9.115, 12.914], [8.036, 3.929, 16.886], [10.448, 5.486, 16.759], [4.945, 7.995, 17.026], [9.531, 9.411, 17.109], [2.38, 6.053, 19.894], [2.676, 6.892, 18.094], [9.272, 2.108, 16.571], [0.259, 0.528, 16.615], [5.798, 0.934, 15.644], [6.599, 9.137, 14.987], [6.612, 1.377, 12.682], [0.654, 0.45, 20.805], [10.673, 3.183, 15.546], [7.811, 7.731, 14.3], [2.758, 3.969, 14.858], [4.834, 2.159, 16.894], [8.585, 6.406, 17.21], [1.15, 5.448, 14.62], [0.45, 9.058, 20.014], [6.854, 6.265, 15.667], [8.947, 5.147, 14.579]]}, "notes_on_the_results": {"known_limit": "Where our DFT code holds a lanthanide's 4f shell in the core, it uses pslibrary's PAW files with an added f projector. That projector was set by agreement with VASP, so a repeat in VASP isn't wholly independent. "}, "run_times": ["melt and quench of 2 cells with the learned potential PET-MAD, 64 runs (167 atoms): 2,134 to 5,450 s each on 4 vCPUs (AMD EPYC, Intel Xeon).", "r²SCAN relaxation in our DFT code, 127 runs (167 atoms): 148 to 1,973 s each on 16 vCPUs (AMD EPYC, Intel Xeon).", "HSE06 single point in our DFT code, 4 runs (167 atoms): 492 to 807 s each on 16 vCPUs (AMD EPYC)."]}